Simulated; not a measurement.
{"formula": "CrFe2Rh3", "space_group": "Cmmm", "property": "electric field gradients and quadrupole couplings", "method": {"name": "r²SCAN", "program": "dft", "known_error": "In our tests on 74 crystals, none a known magnet or with a U, 83 quadrupole couplings lay typically 10% from the measured ones, but small ones can be far off, and in four salts with nearly degenerate d orbitals Fe's Mössbauer splittings were mostly 1.6 to 3 times too large."}, "notes": ["The gradients are for atoms at rest. Vzz is the tensor's principal value of largest size. A coupling is the size of eQVzz/h, for the isotope's tabulated quadrupole moment Q (Stone, IAEA, INDC(NDS)-0833, 2021). A site's number counts its element's sites in the structure's order.", "The remaining notes are on the crystal's structure and ground state.", "r²SCAN puts the magnetic metals Cr, Fe and Co too low in energy beside many of their compounds, so one that has been made can seem unstable, most of all where that element is among its competing phases.", "r²SCAN can give a metal moments that are too large, or that the real one lacks, and can choose the wrong order."], "caution": "Some of these results are doubtful; see the notes after them.", "values": {"sites": {"Cr": {"Vzz_1e21_V_per_m2": -1.75, "asymmetry": 0.55, "isotope": "53Cr", "quadrupole_coupling_size_MHz": 6.35, "highest_NQR_line_MHz": 3.33}, "Fe1": {"Vzz_1e21_V_per_m2": -1.25, "asymmetry": 0.77}, "Fe2": {"Vzz_1e21_V_per_m2": -0.83, "asymmetry": 0.91}, "Fe3": {"Vzz_1e21_V_per_m2": -2.42, "asymmetry": 0.77}, "Rh1": {"Vzz_1e21_V_per_m2": 1.0, "asymmetry": 0.93}, "Rh2": {"Vzz_1e21_V_per_m2": -1.36, "asymmetry": 0.45}}}, "structure": {"cell": {"a": 4.238, "b": 12.732, "c": 6.054}, "sites": [["Cr", "4i", 0, 0.3315, 0], ["Fe", "2a", 0, 0, 0], ["Fe", "2d", 0, 0, 0.5], ["Fe", "4j", 0, 0.3332, 0.5], ["Rh", "4l", 0, 0.5, 0.2553], ["Rh", "8n", 0, 0.1642, 0.2606]], "relaxed_in": "r²SCAN", "starting_structure": "a calculated one from the Alexandria database"}, "ground_state": {"method": "r²SCAN", "program": "dft", "energy_above_hull_meV_per_atom": 45, "magnetic_order": "ferrimagnetic"}, "notes_on_the_results": {"notes": ["By Löwdin's projections, Cr's d orbitals hold 4.86 electrons, and dxy + dx²−y² − (dxz + dyz)/2 − dz² is −0.10, with z along the axis of Vzz. These counts move charge from anions to cations, so they compare only between sites with like neighbours, and to about 0.03 electron. A positive imbalance makes Vzz more positive, but uneven p orbitals, which aren't counted, often outweigh it.", "At Fe1, Fe2, Fe3, Rh1 and Rh2, a coarser mesh of k-points may change the gradient by up to a quarter, or by 0.04 × 10²¹ V/m² where it is small.", "The gradients are those of the magnetic state, whose order, uneven filling of the orbitals or slight distortion can give a site a gradient or an asymmetry that the structure's symmetry forbids. Where it makes a site's atoms differ, the largest is given. Vzz runs from −1.75 to +1.11 at Cr, from −2.42 to +1.18 at Fe3 and from −1.36 to −0.85 at Rh2. An NQR line leaves out the hyperfine field of that order, which would split it.", "Where the asymmetry is near 1, Vzz's sign and axis say little.", "The remaining notes are on the crystal's structure and ground state.", "The crystal's relaxation moved far from the starting structure.", "In its magnetic order, a distortion shifts atoms by up to 0.04 Å, which is averaged out in the structure that is given.", "The ground state leaves out spin–orbit coupling, which is strong on Rh, and can change or remove the moments, and with them the order and any gap."]}, "run_times": {"this_property": ["r²SCAN single point with electric field gradients, 2 runs (12 atoms, spin-polarised): 89 s (540 k-points) and 3.4 min (1,152 k-points) on 16 vCPUs (AMD EPYC).", "r²SCAN single point (12 atoms, 540 k-points, spin-polarised): 2.0 min on 16 vCPUs (AMD EPYC).", "Together these used 1.9 vCPU-hours."]}}